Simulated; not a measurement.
{"formula": "BaNdMn2O5", "space_group": "P4/mmm", "property": "band gap", "method": {"name": "HSE06, without phonons or spin–orbit coupling", "program": "our DFT code", "known_error": "In our tests HSE06 left no gap in two magnets that are measured to have one of about 1 eV or more."}, "notes": ["The calculation keeps the crystal's symmetry, so it could miss a gap that needs orbitals or charges to order, or atoms to pair.", "The remaining notes are on the crystal's structure and ground state.", "Nd is calculated as trivalent, with its 4f electrons held in the core, so their moment and levels are left out. Its PAW file is pslibrary's, regenerated with an added f projector that was set by agreement with VASP.", "r²SCAN+U can choose the wrong magnetic order, or give one to a crystal that really has none."], "caution": "The crystal's structure or ground state is in some doubt; see the notes after the results.", "values": {"band_gap_eV": 0.0, "sizes_of_the_largest_moments_within_atomic_spheres_μB": {"Mn": 3.71}}, "structure": {"cell": {"a": 3.981, "c": 7.709}, "sites": [["Ba", "1a", 0, 0, 0], ["Nd", "1b", 0, 0, 0.5], ["Mn", "2h", 0.5, 0.5, 0.2614], ["O", "1c", 0.5, 0.5, 0], ["O", "4i", 0, 0.5, 0.3057]], "relaxed_in": "r²SCAN+U (U = 1.7 eV on Mn)", "starting_structure": "a calculated one from the Materials Project"}, "ground_state": {"method": "r²SCAN+U", "program": "our DFT code", "energy_above_hull_meV_per_atom": 0, "band_gap_eV": 0.0, "magnetic_order_without_4f_moments": "antiferromagnetic", "kind_of_order_is_decided_in_this_method": false}, "notes_on_the_results": {"notes": ["The remaining notes are on the crystal's structure and ground state.", "The Mn ions lie on a symmetry axis and, by a rough count from the net moment, may have their d level partly filled, and no run started from a Jahn–Teller distortion that alternates from ion to ion. So r²SCAN+U could have missed a gap that needs such a distortion, or an order of the orbitals or charges.", "The crystal comes out as a metal with its U, which suits insulators: a U favours moments, and an order of charges or orbitals that would open a gap can be missed."]}, "run_times": {"this_property": ["Our DFT code, HSE06 single point with band energies, 2 runs (9 atoms, 128 k-points, bands at 3 k-points, spin-polarised): 2.3 to 2.6 min each on 16 vCPUs (AMD EPYC).", "Our DFT code, PBEsol+U single point, 2 runs (9 atoms, 18 k-points, spin-polarised): 5 to 6 s each on 4 vCPUs (AMD EPYC).", "Our DFT code, PBEsol+U search for the lowest filling of the orbitals (9 atoms, 18 k-points, spin-polarised, light settings): 4 s on 4 vCPUs (AMD EPYC).", "Together these used 80 vCPU-minutes."]}}